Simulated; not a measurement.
{"formula": "Zr4SnC3", "space_group": "P6_3/mmc", "property": "optical response and colour of a metal", "method": {"name": "r²SCAN", "program": "dft", "known_error": "In our tests on 21 metals, its reflectance near 633 nm missed the measured one by 4 percentage points in the median, but by 19 to 28 in copper, TiN and AuAl₂, and in an earlier test by 38 in VN."}, "notes": ["The spectrum is that of independent particles, without local fields or spin–orbit coupling. The free electrons' damping isn't calculated, but taken as 0.1 eV. The transitions between bands are smeared by 0.1 eV, and their lifetimes, which would smooth peaks and dips, are left out.", "A reflectance is a flat surface's at normal incidence, and the colour is that of its mirror reflection in daylight. They and ε are means over polarisations. The film is free-standing and has that mean ε, and the sunlight is AM1.5G. The sphere is far smaller than the wavelength, and a value for a range is a mean over photon energy.", "The lowest plasmon is taken as the first energy at which ε₁ rises through zero with an ε₂ under 2, or under 5 if that zero is sharp. The strongest peak of energy loss can lie far higher. Over 8 eV ε₁ often grazes zero, so the plasmon can be many eV wide, and another zero could have counted. Its energy hasn't been tested against measurement."], "structure": {"cell": {"a": 3.367, "c": 25.408}, "sites": [["Zr", "4e", 0, 0, 0.1543], ["Zr", "4f", "1/3", "2/3", 0.0513], ["Sn", "2c", "1/3", "2/3", 0.25], ["C", "2a", 0, 0, 0], ["C", "4f", "1/3", "2/3", 0.6089]], "relaxed_in": "r²SCAN", "starting_structure": "a guess, made by putting other elements into another crystal's structure, and relaxing or resizing it with learned potentials"}, "values": {"unscreened_plasma_energy_of_free_electrons_eV": 3.85, "least_unscreened_plasma_energy_over_polarisations_eV": 3.42, "polarisation_of_plasmon_and_onset": "across c", "lowest_plasmon_eV": 16.95, "interband_onset_eV": null, "reflectance_percent": {"450 nm": 47, "550 nm": 50, "633 nm": 52, "650 nm": 52}, "permittivity_at_633_nm": {"ε1": 2.5, "ε2": 20}, "interband_ε2": {"0.5 eV": 25, "0.75 eV": 23, "1 eV": 29, "1.25 eV": 27, "1.5 eV": 22, "2 eV": 20, "3 eV": 12, "5 eV": 10}, "colour_CIELAB": {"L*": 76, "a*": 1, "b*": 4, "C*": 4}, "sunlight_absorbed_by_an_opaque_piece_percent": 47, "daylight_through_a_10_nm_film_percent": 26, "width_of_hyperbolic_range_eV": 0.0, "absorption_of_a_small_sphere_in_water_um2_per_um3": {"400 to 700 nm": 15, "700 to 1350 nm": 5.3}, "mean_interband_ε2_from_800_to_2500_nm": 26}, "ground_state": {"method": "r²SCAN", "program": "dft", "energy_above_hull_meV_per_atom": 0, "magnetic_order": "none"}, "notes_on_the_results": {"notes": ["The free electrons' plasma energy is 3.85 eV (4.0 across c and 3.4 along c). The plasmon is given for light polarised across c, where the crystal conducts best. That polarisation's ε₁ first rises through zero at 0.70 eV, but with an ε₂ of 22 that is too damped to count as a plasmon. The lowest zero that is sharp, or has little loss, is the plasmon at 16.95 eV.", "Up to 8 eV, the mean ε₂ of the transitions between bands has a local peak of 29 at 1.0 eV. For light polarised across c, the ε₂ of the transitions between bands is already over 1 at 0.3 eV, the lowest energy that is looked at, so no onset is given. A clear window, in which it stays under 1 just above the plasmon, is looked for only where the plasmon lies under 5 eV.", "At 633 nm, depending on the polarisation, it reflects 54% across c and 47% along c, a contrast of 8 points by the unrounded values.", "The absorption of a small sphere of it in water has no strong, clear peak between 0.5 and 5 eV, but rises to 49 μm² per μm³ by 5 eV. The sphere's plasmon needs ε₁ near −3.5 and a small ε₂.", "From 4.31 eV to 5.20 eV, ε₁ is negative for one polarisation and positive for another, and that is the widest of several such stretches. But to count as hyperbolic it has to be larger in size than ε₂ in both, and no such range is 0.05 eV wide. Within that stretch it comes nearest at 4.52 eV, where ε is −1.7 + 9.8i across c and 3.8 + 9.8i along c."]}, "run_times": {"this_property": ["r²SCAN single point with independent-particle optics (16 atoms, 338 k-points, 192 bands, k·p interpolation between the k-points): 2.5 min on 4 vCPUs (AMD EPYC)."]}}